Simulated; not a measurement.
{"step": "IrCl(CO)3* + AlH2* → Ir(CO)3* + AlH2Cl*", "face": "IrAl(110)", "about": "Part of a network of reactions for the thermal atomic layer deposition of IrAl on itself. The slab was cut from the crystal at rev-vdW-DF2's lattice (a = 3.006 Å), and is 6.5 Å thick, with its lowest 50% of atoms held and Al and Ir outermost. In rev-vdW-DF2 it had the lowest surface energy, by only 1 to 3%, of 8 endings of 5 low-index faces that aren't polar, each in its smallest cell, at chemical potentials midway between those of the film's equilibria with its two neighbouring solids. In rev-vdW-DF2's tests of this slab with Cl, CO and an adatom, a finer k-mesh than the energies' moved an energy of adsorption by up to 0.04 eV (2.2%), a wider cell (where the site was the same) by 0.02 eV (1.0%), and more held layers by 0.08 eV (4.1%), where the percentages are of those energies' mean size.", "method": "Plane-wave PAW DFT in our DFT code. rev-vdW-DF2 made the structures and vibrations, from starts that learned potentials proposed, and r²SCAN+rVV10, optB88-vdW and RPBE are single points on those structures. optB88-vdW is close kin to rev-vdW-DF2, so their agreement shows little, and RPBE has no dispersion, so it binds large fragments too weakly. A star marks what is adsorbed. Each fragment is alone in its cell on a clean face, where a film that grows is crowded and rough. Energies are electronic, with no zero-point energy unless they say so. The slab is Al56Ir56, with its lowest 56 atoms held, in a cell of 1.79 nm² by 25 Å, with a dipole correction. Its k-mesh is 2×2 shifted for structures and 2×2 shifted for energies, which are extrapolated from a Gaussian smearing of 0.2 eV. Each energy had a search for lower electronic states. rev-vdW-DF2's also tested for a magnet, and the other methods have spin only where it found one. Wavenumbers are with the slab held still, so by the reduced mass the stretch of a bond to one of its atoms is too low, by up to about half where that atom is much the lighter. Reactants and products are each at their lowest found, and apart, from runs that aren't among those timed here. For a metal complex that any cycle doses, a whole silane, H2, O2, O3 and N2O, that is only among the forms in which it lands from the gas. Atoms count as bonded within 1.22 times the sum of their covalent radii plus 0.1 Å, and hollows of different stacking aren't told apart.", "search": "The learned potential PET-MAD began 18 scans and 40 guesses with the bonds half made, and refined the lowest, which it also tried at 24 other places. Another learned potential climbed from 32 copies of the lowest tops. DFT tried 2 of the lowest paths, and a lower one may exist. Moves between sites and conformers are taken to be faster than the step. One calculator jumped between all these structures, which is the likely cause of any warning on its trajectory's energy.", "known_errors": ["Against 15 barriers of small molecules on Ru, Rh, Ir and NiAl, derived from measurements (three are those of functionals that match molecular beams, one of them RPBE), the mean absolute error was 0.41 eV (46% of the mean size) in rev-vdW-DF2, 0.50 (55%) in r²SCAN+rVV10, 0.35 (39%) in optB88-vdW and 0.16 (18%) in RPBE. On average rev-vdW-DF2 put the 7 from the gas 0.56 eV (77%) too low, the 5 splittings on the surface 0.29 eV (31%) too low and the 3 recombinations 0.28 eV (22%) too high. In rev-vdW-DF2, 29 differences between them of over 0.2 eV (0.87 on average) were 58% off, and 86% had the right sign. So rev-vdW-DF2 missed our pass mark (0.2 eV and 25%, with differences under 50% off and 85% right in sign). RPBE met it. Trends between faces are barely tested. No measured case had a halogen, a precursor or a large ligand, or was on Mo or a silicide.", "In all 26 whole reactions that were checked against tabulated enthalpies (of metal halides, carbonyls and RuO₄), all four methods put the way from the gaseous precursor to the film too far uphill, by a mean 1.6 to 1.9 eV a molecule (47% to 57% of the mean size). Their spread doesn't show this error, and how it's shared among the steps is unknown.", "A random 162 steps were searched again on PET-MAD alone, about three times as hard and from another seed. In rev-vdW-DF2 its top was over 0.1 eV lower (about 14% of a typical barrier) in 24, and that much higher in 11. Only 10 of the lower ones were converged saddles that lead to the products, and those were at most 0.5 eV lower.", "As a test of the program alone, VASP made r²SCAN+rVV10 single points on the same structures for 1099 steps of smaller fragments without spin. Its barriers differed from our DFT code's by a mean 0.004 eV (0.6% of their mean size), and by at most 0.03."], "outcome": "On the lowest proposed path DFT couldn't converge this step's saddle, so the barrier is only an estimate, which may be too high or too low. The top is no stationary point: DFT relaxed it with its reacting coordinates held where PET-MAD's path was highest, and with springs on any other bond within the adsorbate that was about to part. ", "reaction_energy_eV": {"rev-vdW-DF2": -1.41, "r²SCAN+rVV10": -1.53, "optB88-vdW": -1.4, "RPBE": -1.83, "range": "0.43 eV, 28% of their mean size (0.13 eV without RPBE)", "signs": "agree"}, "in_rev-vdW-DF2": {"apart": {"IrCl(CO)3*": "Ir to 1 Al and 2 Ir; C to 1 Al and 1 Ir; O to 1 Al; C to 1 Ir; Cl to 1 Al and 1 Ir", "AlH2*": "Al to 2 Al and 2 Ir; H to 1 Ir", "AlH2Cl*": "Al to 2 Al and 2 Ir; H to 1 Ir (×2)", "Ir(CO)3*": "Ir to 2 Al and 2 Ir; C to 1 Ir (×2)"}, "at_the_top": {"bonds_to_the_slab_Å": {"Ir1–Al(s)": [2.53], "Ir1–Ir(s)": [2.79, 2.81], "C2–Ir(s)": [2.04], "C4–Ir(s)": [2.04], "Cl8–Al(s)": [2.52], "Cl8–Ir(s)": [2.61], "Al9–Ir(s)": [2.42], "Al9–Al(s)": [2.73, 3.16], "H10–Al(s)": [1.84]}, "own_bonds_Å": {"Ir1–C2": 2.03, "C2–O3": 1.19, "Ir1–C4": 2.0, "C4–O5": 1.19, "Ir1–C6": 1.88, "C6–O7": 1.16, "Cl8–Al9": 2.71, "Al9–H10": 1.74, "Al9–H11": 1.58}, "bader_charge_e": -0.87, "bader_charges_e": {"Ir1": 0.01, "C2": 0.78, "O3": -1.1, "C4": 0.77, "O5": -1.1, "C6": 0.94, "O7": -1.09, "Cl8": -0.66, "Al9": 2.08}, "work_function_eV": {"clean": 5.18, "with_it": 5.63}, "d_band_centre_of_the_bonded_atoms_when_clean_eV": -1.7, "largest_move_of_a_slab_atom_Å": 0.26, "structure_Å": "Ir1 0.00 0.00 2.04; C2 -2.02 -0.16 1.98; O3 -2.87 -0.19 2.80; C4 0.65 1.89 1.95; O5 0.80 2.73 2.78; C6 0.55 -0.46 3.78; O7 0.93 -0.76 4.83; Cl8 -0.43 -3.02 2.04; Al9 -2.27 -5.02 2.09; H10 -3.87 -4.35 2.06; H11 -1.95 -5.52 3.56; Al(s) 0.82 -1.04 -0.11; Ir(s) 0.75 1.69 -0.08; Ir(s) -1.83 -0.11 -0.06; Al(s) -1.80 -2.76 -0.07; Ir(s) 0.73 -3.71 -0.19; Al(s) -4.21 -4.46 0.26; Ir(s) -1.75 -5.39 -0.24"}}, "notes": ["Whatever has over nine atoms other than H, or touched its own image, is in a wider cell than the rest. Each energy is taken against its own cell's clean slab."], "notes_on_the_results": {"doubts": ["AlH2* is 0.77 eV higher in rev-vdW-DF2 in the lowest pose found with no bond past the usual limit."]}, "run_times": ["a search for a fragment's poses with the learned potential PET-MAD (120 atoms): 2,217 s on 16 vCPUs (Intel Xeon).", "a search for a step's saddles with the learned potential PET-MAD (123 atoms): 1,191 s on 16 vCPUs (AMD EPYC).", "rev-vdW-DF2 search for a saddle and its ends in our DFT code, with the learned potential PET-MAD choosing the steps (123 atoms): 3,052 s on 16 vCPUs (Intel Xeon).", "rev-vdW-DF2 relaxation of a slab in our DFT code (112 atoms): 81 s on 16 vCPUs (AMD EPYC).", "rev-vdW-DF2 single point on a slab in our DFT code, with a search for lower electronic states, 3 runs (112 to 123 atoms): 57 to 931 s each on 16 vCPUs (AMD EPYC, Intel Xeon).", "r²SCAN+rVV10 single point on a slab in our DFT code, with a search for lower electronic states, 2 runs (112 to 123 atoms): 183 to 245 s each on 16 vCPUs (AMD EPYC).", "optB88-vdW single point on a slab in our DFT code, with a search for lower electronic states, 2 runs (112 to 123 atoms): 53 to 75 s each on 16 vCPUs (AMD EPYC).", "RPBE single point on a slab in our DFT code, with a search for lower electronic states, 2 runs (112 to 123 atoms): 37 to 50 s each on 16 vCPUs (AMD EPYC).", "searches for saddles and their ends with a learned potential, and not DFT (123 atoms): 23 s on one shared H100.", "rev-vdW-DF2 force constants of an adsorbate by finite differences in our DFT code, 2 runs (123 atoms): 2,412 to 2,983 s each on 16 vCPUs (Intel Xeon)."]}